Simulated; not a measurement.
{"formula": "BeGa2Te4", "space_group": "I-4", "property": "refractive index and optical absorption", "method": {"name": "r²SCAN with spin–orbit coupling, by independent particles, with the shift that would give HSE06's gap without the coupling, and without excitons, local fields or phonons", "program": "dft", "known_error": "In our tests it missed 15 measured gaps of compounds of Tl, Pb or Bi by 0.4 eV on average, mostly too low, and eight refractive indices were 4% too high."}, "notes": ["Each transition is smeared by 0.1 eV, which limits how well an onset is placed.", "The onsets share the error of HSE06's gap. In our tests on 150 semiconductors to which it gave 1 to 4 eV, HSE06 missed the measured gap by 0.3 eV on average, and was up to about 1 eV too narrow in ionic ones.", "The remaining notes are on the crystal's structure and ground state.", "Without spin–orbit coupling, a narrow gap in r²SCAN+rVV10 of a compound of Sb, Te, Hg or Tl can be too wide as well as too narrow.", "With spin–orbit coupling a gap in r²SCAN+rVV10 is usually too narrow, so it needn't be nearer the real one than the gap without."], "caution": "Some of these results are doubtful; see the notes after them.", "structure": {"cell": {"a": 5.818, "c": 11.711}, "sites": [["Be", "2a", 0, 0, 0], ["Ga", "2b", 0, 0, 0.5], ["Ga", "2c", 0, 0.5, 0.25], ["Te", "8g", 0.2196, 0.2551, 0.8719]], "relaxed_in": "r²SCAN+rVV10", "starting_structure": "a calculated one, made by putting other elements into a structure from the Materials Project or the Crystallography Open Database and relaxing it with the learned potential PET-OMat"}, "values": {"refractive_index_at_long_wavelengths": 2.97, "electronic_permittivity": 8.82, "refractive_index_at_589_nm": 3.48, "refractive_index_at_589_nm_by_polarisation": {"across c": 3.51, "along c": 3.43}, "birefringence_at_long_wavelengths": 0.043, "birefringence_at_589_nm": 0.083, "abbe_number": null, "onset_of_direct_absorption_at_1_per_μm_eV": 2.18, "onset_above_band_gap_eV": 0.88, "onset_of_direct_absorption_at_10_per_μm_eV": 2.49, "direct_absorption_at_589_nm_per_μm": 0.68, "efficiency_of_an_ideal_solar_cell_0.5_μm_thick_by_direct_absorption_percent": 13.9}, "ground_state": {"method": "r²SCAN+rVV10", "program": "dft", "energy_above_hull_meV_per_atom": 0, "magnetic_order": "none"}, "notes_on_the_results": {"notes": ["Every transition is moved up by 0.39 eV, which without the coupling would make the least direct gap 1.89 eV, as in HSE06. The coupling narrows r²SCAN's least direct gap by 0.28 eV, to 1.21 eV, which the shift makes 1.60 eV. It narrows r²SCAN's band gap by 0.27 eV, and the same change turns the 1.58 eV in HSE06 into 1.31 eV.", "Direct absorption that is under 1 per μm, but can still matter in a thick piece, begins at the least direct gap of 1.60 eV. The absorption at 589 nm is rough: near that height above the edge, a sum on this k-mesh without the coupling is up to 30% off the converged absorption. The absorption that is given below without the coupling is the converged one.", "The polarisations' onsets lie close together: their spread, from where one reaches 1 per μm to where all do, is 0.04 eV.", "Up to 9 eV, the mean ε₂, smoothed by 0.1 eV, has a peak of 14 at 5.2 eV.", "Light of 589 nm lies above the direct gap, so the index there is the real part of a complex one, which we haven't tested and which can change fast with the wavelength. The mean index rises by 0.7291 from 656 to 486 nm, for an Abbe number of 3.4, which doesn't count, since the crystal absorbs at or near those wavelengths.", "Sunlight (AM1.5G) offers 35.7 mA/cm² above the band gap of 1.31 eV, of which a film 500 nm thick on a mirror, with no reflection at its front, absorbs 15.2 by direct transitions. With only the radiative loss of a perfect absorber with that gap, a film's efficiency would be 13.9%.", "Without the coupling, by the same functional and shift, absorption would reach 1 per μm at 2.36 eV, which is 0.78 eV above its band gap of 1.58 eV; the spread between polarisations would be 0.25 eV; at 589 nm the absorption would be 0.46 per μm and the index 3.41; a film's efficiency would be 12.5%."]}, "run_times": {"this_property": ["r²SCAN single point, 2 runs (7 atoms): 8 s (4×4×4 k-mesh) and 14 s (200 k-points) on 4 vCPUs (Intel Xeon 6975P-C).", "r²SCAN single point with band energies, 2 runs (7 atoms, 4×4×4 k-mesh): 9 s (bands at 37 k-points) and 29 s (bands at 62 k-points) on 4 vCPUs.", "HSE06 single point with band energies (7 atoms, 75 k-points, bands at 5 k-points): 20 s on 16 vCPUs (AMD EPYC).", "r²SCAN+SOC single point with band energies (7 atoms, 4×4×4 k-mesh, with a search for the band edges over many further k-points): 13 s on 16 vCPUs (Intel Xeon).", "r²SCAN+SOC single point with independent-particle optics (7 atoms, 147 k-points, 3,969-point k-mesh for the optics, 164 bands): 7.5 min on 16 vCPUs (Intel Xeon).", "r²SCAN single point with independent-particle optics (7 atoms, 147 k-points, 3,969-point k-mesh for the optics, 82 bands): 1.7 min on 16 vCPUs (Intel Xeon).", "r²SCAN single point with independent-particle optics (7 atoms, 75 k-points, 82 bands, k·p interpolation between the k-points): 47 s on 4 vCPUs (Intel Xeon).", "Together these used 2.7 vCPU-hours."]}}